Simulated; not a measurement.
{"formula": "CsRb3Mg2Sn2", "space_group": "Pm", "property": "refractive index and optical absorption", "method": {"name": "r²SCAN by independent particles, moved to HSE06's gap, without excitons, local fields, phonons or spin–orbit coupling", "program": "dft", "known_error": "In our tests on 54 crystals with direct gaps over 1.2 eV, it missed the refractive index measured below the gap by 3% on average, while Abbe numbers were about a quarter too high, and absorption near the edge was often only half the measured."}, "caution": "The crystal's structure or ground state is in some doubt; see the notes after the results.", "structure": {"cell": {"a": 7.29, "b": 6.745, "c": 7.497, "beta": 104.75}, "sites": [["Cs", "1a", 0, 0, 0], ["Rb", "1a", 0.3424, 0, 0.6679], ["Rb", "1b", 0.0772, 0.5, 0.3886], ["Rb", "1b", 0.7355, 0.5, 0.7228], ["Mg", "2c", 0.5417, 0.2501, 0.1968], ["Sn", "1a", 0.7783, 0, 0.4499], ["Sn", "1b", 0.3011, 0.5, 0.9465]], "relaxed_in": "r²SCAN", "starting_structure": "a calculated one from the Open Quantum Materials Database"}, "values": {"refractive_index_at_long_wavelengths": 3.21, "electronic_permittivity": 10.3, "refractive_index_at_589_nm": 3.35, "refractive_index_at_589_nm_by_polarisation": {"at 44° from a": 3.65, "at 29° from c": 2.35, "along b": 3.89}, "birefringence_at_long_wavelengths": 0.602, "birefringence_at_589_nm": 1.537, "abbe_number": null, "onset_of_direct_absorption_at_1_per_μm_eV": 0.88, "onset_above_band_gap_eV": 0.39, "onset_of_direct_absorption_at_10_per_μm_eV": 1.49, "direct_absorption_at_589_nm_per_μm": 56, "efficiency_of_an_ideal_solar_cell_0.5_μm_thick_by_direct_absorption_percent": 11.2}, "ground_state": {"method": "r²SCAN", "program": "dft", "energy_above_hull_meV_per_atom": 3, "magnetic_order": "none"}, "notes_on_the_results": {"notes": ["Every transition is moved up by 0.09 eV, which makes the least direct gap 0.68 eV, as in HSE06. The band gap in HSE06 is 0.49 eV, and without phonons nothing is absorbed between the two.", "The transition across r²SCAN's least direct gap, at Γ, is weak: its Kane energy 2|p|²/m is 0.07 eV, as a mean over polarisations. The first transition at that point whose mean Kane energy is 1 eV or more lies 0.18 eV higher.", "Some polarisation reaches 1 per μm at 0.77 eV, and at 1.01 eV all of them do, a spread of 0.24 eV. The first polarisation lies at 33° from c and the last at 46° from a, 89° apart.", "Up to 8 eV, the mean ε₂, smoothed by 0.1 eV, has peaks of 19 at 1.9 eV and 7.2 at 3.8 eV.", "Light of 589 nm lies above the direct gap, so the index there is the real part of a complex one, which we haven't tested and which can change fast with the wavelength. The mean index doesn't rise from 656 nm to 486, where it is 3.98 and 1.84, so it has no Abbe number.", "Sunlight (AM1.5G) offers 66.8 mA/cm² above the band gap of 0.49 eV, of which a film 500 nm thick on a mirror, with no reflection at its front, absorbs 53.4 by direct transitions. With only the radiative loss of a perfect absorber with that gap, a film's efficiency would be 11.2%.", "The onsets share the error of HSE06's gap. In our tests on 27 semiconductors to which it gave under 1 eV, HSE06 missed the measured gap by 0.2 eV on average.", "The remaining notes are on the crystal's structure and ground state.", "In r²SCAN, a gap as narrow as this crystal's is often half the real one, or less."]}, "run_times": {"this_property": ["HSE06 single point with band energies (8 atoms, 40 k-points, bands at 5 k-points): 23 s on 16 vCPUs (Intel Xeon).", "r²SCAN single point with independent-particle optics (8 atoms, 90 k-points, 101 bands, k·p interpolation between the k-points): 2.9 min on 4 vCPUs (Intel Xeon).", "r²SCAN single point with independent-particle optics (8 atoms, 90 k-points, 1 k-point for the optics, 16 empty bands): 37 s on 4 vCPUs (Intel Xeon).", "Together these used 20 vCPU-minutes."]}}